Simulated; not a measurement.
{"formula": "PbBiO2Cl", "space_group": "Cmcm", "property": "relaxed structure and ground state", "method": {"name": "vdW-DF-cx", "program": "VASP 6.6.1", "in_general": "The crystal is relaxed with density functional theory in VASP, a plane-wave PAW code, using vdW-DF-cx, a nonlocal van der Waals functional, with spin. DFT starts from a learned potential's guess (PET-MAD or PET-OMat) where that lies near the starting structure, and from the starting structure too where the guess goes far. A few collinear magnetic orders are tried wherever a moment survives, and the relaxation keeps the starting symmetry unless such an order lowers it. All this is at 0 K, for perfectly ordered crystals, without zero-point energy, spin–orbit coupling or a Hubbard U. VASP gives the energies, forces and stresses, and our own optimiser moves the atoms and the cell, with the stress corrected for the finite cutoff.", "caveats": ["Spin–orbit coupling, which is left out, may narrow this gap. In our tests on 266 insulators with bismuth, pooled over methods from PBE and r²SCAN to hybrids and G₀W₀, it took 0.45 eV off the gap in the median, and up to 1.7."]}, "structure": {"cell": {"a": 5.628, "b": 12.253, "c": 5.585}, "sites": [["Pb", "4c", 0, 0.1089, 0.25], ["Bi", "4c", 0, 0.4088, 0.25], ["O", "8e", 0.2615, 0, 0], ["Cl", "4c", 0, 0.7543, 0.25]], "relaxed_in": "vdW-DF-cx", "starting_structure": "a measured one from the Crystallography Open Database", "before_relaxation": {"space_group": "Cmcm", "cell": {"a": 5.627, "b": 12.425, "c": 5.575}, "sites": [["Pb", "4c", 0, 0.115, 0.25], ["Bi", "4c", 0, 0.41, 0.25], ["O", "8e", 0.25, 0, 0], ["Cl", "4c", 0, 0.75, 0.25]]}}, "values": {"volume_Å3_per_atom": 19.26, "density_g_per_cm3": 8.34, "formation_energy_eV_per_atom": -1.378, "band_gap_eV": 2.01, "least_direct_gap_eV": 2.03, "magnetic_order": "none"}, "measured": ["Measured at an unlisted temperature: a = 5.627 Å, b = 12.425 Å and c = 5.575 Å (Arkiv for Mineralogi och Geologi 2, 565, 1960; COD 9012425). The relaxed volume is 1.2% smaller. In the measured cell, the relaxed fractional coordinates put every atom within 0.08 Å of its measured place."], "notes_on_the_results": {"notes": ["Relaxed PbBiO₂Cl: space group Cmcm, 10 atoms in the primitive cell, 19.26 Å³ per atom, 8.34 g/cm³", "Neighbours: Pb has 4 O at 2.43 Å and 4 Cl (2 at 3.26 and 2 at 3.33 Å). Bi has 4 O at 2.24 Å and 4 Cl (2 at 3.39 and 2 at 3.43 Å). O has 2 Bi at 2.24 Å and 2 Pb at 2.43 Å. Cl has 4 Pb (2 at 3.26 and 2 at 3.33 Å) and 4 Bi (2 at 3.39 and 2 at 3.43 Å). The shortest Bi–Bi distance is 3.58 Å, Pb–Bi 3.68 Å and Pb–Pb 3.86 Å.", "Formation energy: −1.378 eV per atom, from fcc Pb (space group Fm-3m), rhombohedral Bi (space group R-3m), O₂ molecules and Cl₂ molecules.", "Magnetism: no moments survive from a start with parallel spins.", "Band gap (vdW-DF-cx): 2.01 eV, indirect, from a point near k = (0.04, 0, 0.21) to Γ. At their nearest, the two edges' k-points lie 0.24 Å⁻¹ apart. The least direct gap is 2.03 eV, at Γ. Spin–orbit coupling, which is left out, may narrow this gap. In our tests on 266 insulators with bismuth, pooled over methods from PBE and r²SCAN to hybrids and G₀W₀, it took 0.45 eV off the gap in the median, and up to 1.7. Here k is in the reciprocal axes of the conventional cell."]}, "run_times": {"this_calculation": ["VASP, vdW-DF-cx single point (10 atoms, 36 k-points, spin-polarised, light settings): 77 s on 16 vCPUs (Intel Xeon).", "The learned potential PET-OMat, finite-difference Hessian to precondition DFT's relaxation, 2 runs (10 atoms): 10 to 12 s each on 4 vCPUs (AMD EPYC).", "VASP, vdW-DF-cx relaxation, 2 runs (10 atoms): 2.5 min (36 k-points, 4 steps) and 3.3 min (120 k-points, 3 steps) on 16 vCPUs (Intel Xeon).", "VASP, vdW-DF-cx single point with band energies (10 atoms, 48 k-points, bands at 109 k-points): 2.7 min on 16 vCPUs (Intel Xeon).", "Together these used 2.6 vCPU-hours."]}}